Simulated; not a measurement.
{"formula": "Ca2Mg5Si8O22(OH)2", "space_group": "C2/m", "property": "the electronic and static permittivities, Born charges and optical vibrations at Γ", "method": {"name": "the dielectric response, starting from the crystal as relaxed in r²SCAN+rVV10", "program": "our DFT code", "run_in": "r²SCAN+rVV10", "as_run": ["Our DFT code calculated the response to a field by perturbation theory in r²SCAN, and the vibrations at Γ from displacements in r²SCAN+rVV10, for the relaxed crystal."], "by_quantity": ["birefringence: r²SCAN, of the electrons alone, at long wavelengths; in size", "electronic permittivity: r²SCAN", "refractive index: r²SCAN, of the electrons alone, at long wavelengths"], "in_general": "Perturbation theory gives the electronic permittivity and, except in most magnets, the Born charges. Where it can't take the ground state's functional, another stands in. Harmonic vibrations give the ions' part. Against measurements, r²SCAN's electronic permittivity was typically 5% off (HSE06's 2%), at worst 31% high or 66% low, and the top frequency 3%. Across 120 crystals, r²SCAN's static permittivity was typically 4% off below 20, and 21% above. Our DFT code gives the electrons' response and force constants. A repeat uses VASP. Our own scripts take slopes where runs give only forces or Berry phases, impose symmetry and sum rules, find the modes, and apply Gonze and Lee's formulas."}, "notes": ["Our DFT code calculated the response to a field by perturbation theory in r²SCAN, and the vibrations at Γ from displacements in r²SCAN+rVV10, for the relaxed crystal."], "structure": {"cell": {"a": 9.783, "b": 17.98, "c": 5.265, "beta": 104.88}, "sites": [["Ca", "4g", 0, 0.2775, 0], ["Mg", "2c", 0, 0, 0.5], ["Mg", "4g", 0, 0.0875, 0], ["Mg", "4h", 0, 0.1757, 0.5], ["H", "4i", 0.2132, 0, 0.2678], ["Si", "8j", 0.2111, 0.3283, 0.6947], ["Si", "8j", 0.2181, 0.4158, 0.2019], ["O", "4i", 0.1116, 0, 0.2165], ["O", "4i", 0.3404, 0, 0.7894], ["O", "8j", 0.1123, 0.0857, 0.718], ["O", "8j", 0.1182, 0.171, 0.2245], ["O", "8j", 0.1353, 0.2508, 0.7097], ["O", "8j", 0.1515, 0.3642, 0.3965], ["O", "8j", 0.1544, 0.382, 0.9068]], "relaxed_in": "r²SCAN+rVV10", "starting_structure": "a measured one from the Crystallography Open Database"}, "values": {"electronic_permittivity": "2.64 (in r²SCAN)", "static_permittivity": 6.5, "refractive_index": "1.625 (in r²SCAN)", "birefringence": "0.03 (in r²SCAN)", "lowest_optical_vibration_at_Γ_in_cm⁻¹": 89, "highest_vibration_at_Γ_without_the_longitudinal_shift_in_cm⁻¹": 3824, "highest_vibration_at_Γ_with_the_longitudinal_shift_in_cm⁻¹": 3824}, "notes_on_the_results": {"notes": ["Electronic permittivity ε∞, with the ions held: 2.64 along b, and from 2.59 to 2.69 in the plane of a and c, with a mean of 2.64. Well below the gap and above the vibrations, the mean gives a refractive index of 1.625, and the birefringence is 0.030.", "Born charges in e, as means over directions, with their range over an element's sites: Ca +2.40, Mg +2.03 to +2.09, H +0.38, Si +3.13 to +3.25, O −1.78 to −1.37.", "Static permittivity, with the ions free and the cell held: 6.25 along b, and from 6.06 to 7.19 in the plane of a and c, with a mean of 6.50. Of the 3.86 that the ions add to the mean, 0.67 comes from the vibration at 453 cm⁻¹ (kinetic energy 67% O, 19% Si and 12% Mg), 0.54 from that at 142 cm⁻¹ (74% Ca and 18% O) and 0.46 from that at 461 cm⁻¹ (65% O, 21% Si and 13% Mg). The polar vibrations' mean frequency, weighted by what each adds and taken over inverse squares, is 276 cm⁻¹.", "Optical vibrations at Γ, without the longitudinal shift, run from 89 to 3824 cm⁻¹, and number 120. The lowest one's kinetic energy is 44% O, 30% Si and 24% Ca, and the highest one's 94% H. With the field that a long polar wave brings, the highest frequency in any direction is 3824 cm⁻¹."]}, "run_times": {"this_calculation": ["Our DFT code, r²SCAN+rVV10 finite-difference Γ-point phonons with their ground state (41 atoms, 24 k-points): 6.1 min on 16 vCPUs (AMD EPYC).", "Our DFT code, r²SCAN DFPT permittivity and Born charges with their ground state (41 atoms, 24 k-points, further k-points of its own for the field's response): 40 s on 16 vCPUs (AMD EPYC).", "Together these used 1.8 vCPU-hours."]}}